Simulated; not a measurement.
{"formula": "Rb2Bi(ClO4)5", "space_group": "P-1", "property": "electric field gradients and quadrupole couplings", "method": {"name": "r²SCAN", "program": "dft", "known_error": "In our tests on 74 crystals, 83 quadrupole couplings of various elements lay typically 10% from the measured ones, and within 25% four times in five, though small ones can be far off."}, "notes": ["The gradients are for atoms at rest. Vzz is the tensor's principal value of largest size. A coupling is the size of eQVzz/h, for the isotope's tabulated quadrupole moment Q (Stone, IAEA, INDC(NDS)-0833, 2021, and for Bi arXiv:2503.19488). A site's number counts its element's sites in the structure's order. The gradients are calculated with harder PAW data than usual, which can change the gradients at elements other than Bi by about a tenth.", "Spin–orbit coupling is left out, which can move the gradients at and beside Bi. In our tests it moved some heavy elements' by next to nothing, and Bi's in Bi₂Se₃ by over half.", "The remaining notes are on the crystal's structure and ground state.", "With spin–orbit coupling a gap in r²SCAN is usually too narrow, so it needn't be nearer the real one than the gap without."], "caution": "Some of these results are doubtful; see the notes after them.", "values": {"sites": {"Rb1": {"Vzz_1e21_V_per_m2": 1.95, "asymmetry": 0.48, "isotope": "87Rb", "quadrupole_coupling_size_MHz": 6.29, "highest_NQR_line_MHz": 3.26}, "Rb2": {"Vzz_1e21_V_per_m2": 2.11, "asymmetry": 0.27, "isotope": "87Rb", "quadrupole_coupling_size_MHz": 6.82, "highest_NQR_line_MHz": 3.45}, "Bi": {"Vzz_1e21_V_per_m2": -22.1, "asymmetry": 0.86, "Vzz_axis": "at 33° to its shortest bond (to O)", "isotope": "209Bi", "quadrupole_coupling_size_MHz": 225, "highest_NQR_line_MHz": 35.2}, "Cl1": {"Vzz_1e21_V_per_m2": 2.51, "asymmetry": 0.15, "isotope": "35Cl", "quadrupole_coupling_size_MHz": 4.96, "highest_NQR_line_MHz": 2.49}, "Cl2": {"Vzz_1e21_V_per_m2": -1.43, "asymmetry": 0.98, "isotope": "35Cl", "quadrupole_coupling_size_MHz": 2.83, "highest_NQR_line_MHz": 1.62}, "Cl3": {"Vzz_1e21_V_per_m2": 3.23, "asymmetry": 0.01, "isotope": "35Cl", "quadrupole_coupling_size_MHz": 6.38, "highest_NQR_line_MHz": 3.19}, "Cl4": {"Vzz_1e21_V_per_m2": 1.51, "asymmetry": 0.7, "isotope": "35Cl", "quadrupole_coupling_size_MHz": 2.98, "highest_NQR_line_MHz": 1.61}, "Cl5": {"Vzz_1e21_V_per_m2": -1.31, "asymmetry": 0.95, "isotope": "35Cl", "quadrupole_coupling_size_MHz": 2.59, "highest_NQR_line_MHz": 1.47}, "O1": {"Vzz_1e21_V_per_m2": 20.0, "asymmetry": 0.3, "isotope": "17O", "quadrupole_coupling_size_MHz": 12.4, "highest_NQR_line_MHz": 3.66}, "O2": {"Vzz_1e21_V_per_m2": 19.9, "asymmetry": 0.26, "isotope": "17O", "quadrupole_coupling_size_MHz": 12.3, "highest_NQR_line_MHz": 3.66}, "O3": {"Vzz_1e21_V_per_m2": 19.1, "asymmetry": 0.09, "isotope": "17O", "quadrupole_coupling_size_MHz": 11.8, "highest_NQR_line_MHz": 3.54}, "O4": {"Vzz_1e21_V_per_m2": 18.8, "asymmetry": 0.08, "isotope": "17O", "quadrupole_coupling_size_MHz": 11.6, "highest_NQR_line_MHz": 3.49}, "O5": {"Vzz_1e21_V_per_m2": 19.1, "asymmetry": 0.11, "isotope": "17O", "quadrupole_coupling_size_MHz": 11.8, "highest_NQR_line_MHz": 3.54}, "O6": {"Vzz_1e21_V_per_m2": 19.7, "asymmetry": 0.13, "isotope": "17O", "quadrupole_coupling_size_MHz": 12.2, "highest_NQR_line_MHz": 3.64}, "O7": {"Vzz_1e21_V_per_m2": 18.9, "asymmetry": 0.08, "isotope": "17O", "quadrupole_coupling_size_MHz": 11.7, "highest_NQR_line_MHz": 3.51}, "O8": {"Vzz_1e21_V_per_m2": 18.8, "asymmetry": 0.08, "isotope": "17O", "quadrupole_coupling_size_MHz": 11.7, "highest_NQR_line_MHz": 3.49}, "O9": {"Vzz_1e21_V_per_m2": 18.7, "asymmetry": 0.11, "isotope": "17O", "quadrupole_coupling_size_MHz": 11.6, "highest_NQR_line_MHz": 3.47}, "O10": {"Vzz_1e21_V_per_m2": 19.6, "asymmetry": 0.16, "isotope": "17O", "quadrupole_coupling_size_MHz": 12.1, "highest_NQR_line_MHz": 3.62}, "O11": {"Vzz_1e21_V_per_m2": 19.0, "asymmetry": 0.06, "isotope": "17O", "quadrupole_coupling_size_MHz": 11.8, "highest_NQR_line_MHz": 3.53}, "O12": {"Vzz_1e21_V_per_m2": 20.6, "asymmetry": 0.29, "isotope": "17O", "quadrupole_coupling_size_MHz": 12.7, "highest_NQR_line_MHz": 3.76}, "O13": {"Vzz_1e21_V_per_m2": 19.0, "asymmetry": 0.12, "isotope": "17O", "quadrupole_coupling_size_MHz": 11.8, "highest_NQR_line_MHz": 3.53}, "O14": {"Vzz_1e21_V_per_m2": 19.5, "asymmetry": 0.1, "isotope": "17O", "quadrupole_coupling_size_MHz": 12.1, "highest_NQR_line_MHz": 3.62}, "O15": {"Vzz_1e21_V_per_m2": 19.0, "asymmetry": 0.12, "isotope": "17O", "quadrupole_coupling_size_MHz": 11.7, "highest_NQR_line_MHz": 3.51}, "O16": {"Vzz_1e21_V_per_m2": 20.4, "asymmetry": 0.08, "isotope": "17O", "quadrupole_coupling_size_MHz": 12.6, "highest_NQR_line_MHz": 3.77}, "O17": {"Vzz_1e21_V_per_m2": 19.9, "asymmetry": 0.25, "isotope": "17O", "quadrupole_coupling_size_MHz": 12.3, "highest_NQR_line_MHz": 3.65}, "O18": {"Vzz_1e21_V_per_m2": 18.8, "asymmetry": 0.08, "isotope": "17O", "quadrupole_coupling_size_MHz": 11.6, "highest_NQR_line_MHz": 3.48}, "O19": {"Vzz_1e21_V_per_m2": 19.0, "asymmetry": 0.05, "isotope": "17O", "quadrupole_coupling_size_MHz": 11.8, "highest_NQR_line_MHz": 3.53}, "O20": {"Vzz_1e21_V_per_m2": 19.5, "asymmetry": 0.11, "isotope": "17O", "quadrupole_coupling_size_MHz": 12.1, "highest_NQR_line_MHz": 3.61}}}, "structure": {"cell": {"a": 8.044, "b": 10.397, "c": 11.652, "alpha": 94.92, "beta": 110.3, "gamma": 104.35}, "sites": [["Rb", "2i", 0.0674, 0.3861, 0.2912], ["Rb", "2i", 0.408, 0.0344, 0.2646], ["Bi", "2i", 0.244, 0.2808, 0.7812], ["Cl", "2i", 0.0502, 0.7067, 0.0834], ["Cl", "2i", 0.1304, 0.8015, 0.4545], ["Cl", "2i", 0.2079, 0.9668, 0.8701], ["Cl", "2i", 0.4058, 0.3043, 0.5649], ["Cl", "2i", 0.487, 0.3969, 0.1417], ["O", "2i", -0.0025, 0.1894, 0.8439], ["O", "2i", 0.0133, 0.1294, 0.5987], ["O", "2i", 0.0171, 0.9176, 0.7874], ["O", "2i", 0.0285, 0.2868, 0.0452], ["O", "2i", 0.0324, 0.4224, 0.8924], ["O", "2i", 0.0581, 0.6679, 0.3749], ["O", "2i", 0.152, 0.7914, 0.5801], ["O", "2i", 0.2297, 0.0179, 0.9934], ["O", "2i", 0.2476, 0.7424, 0.1294], ["O", "2i", 0.285, 0.3831, 0.5811], ["O", "2i", 0.3018, 0.877, 0.4496], ["O", "2i", 0.3036, 0.0825, 0.8204], ["O", "2i", 0.3029, 0.8678, 0.8665], ["O", "2i", 0.3118, 0.5605, 0.8185], ["O", "2i", 0.3246, 0.2237, 0.4422], ["O", "2i", 0.4059, 0.3186, 0.0153], ["O", "2i", 0.4142, 0.2138, 0.6577], ["O", "2i", 0.4129, 0.6096, 0.4102], ["O", "2i", 0.4307, 0.3157, 0.2224], ["O", "2i", 0.4279, 0.5183, 0.1433]], "relaxed_in": "r²SCAN", "starting_structure": "a calculated one from the Materials Project"}, "ground_state": {"method": "r²SCAN", "program": "dft", "energy_above_hull_meV_per_atom": 132, "magnetic_order": "none"}, "notes_on_the_results": {"notes": ["By Löwdin's projections, Bi's p orbital along the axis of Vzz holds 0.49 electrons, and the two across it 0.43 each on average. These counts move charge from anions to cations, so they compare only between sites with like neighbours, and to about 0.03 electron. In our tests an imbalance of under 0.2 electron followed the gradient poorly.", "Where the asymmetry is near 1, Vzz's sign and axis say little.", "The remaining notes are on the crystal's structure and ground state.", "The ground state's band edges weren't searched for again with spin–orbit coupling, so its gap with that may be too wide.", "Without spin–orbit coupling, a wide gap in r²SCAN of an oxide of Bi is typically within about 10% of the measured edge of absorption."]}, "run_times": {"this_property": ["r²SCAN single point with electric field gradients (56 atoms, 60 k-points, 800 eV cutoff): 2.0 min on 16 vCPUs (AMD EPYC).", "r²SCAN single point (56 atoms, 60 k-points): 56 s on 16 vCPUs (AMD EPYC).", "Together these used 46 vCPU-minutes."]}}